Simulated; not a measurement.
{"formula": "Rb4Ce3NpTe8", "space_group": "R-3m", "property": "Mössbauer parameters", "of": {"nucleus": "237Np"}, "method": {"name": "r²SCAN+rVV10", "program": "dft", "known_error": "In our tests its isomer shifts missed 6 measured ones by 6 mm/s on average, of a range of 92."}, "notes": ["The parameters are for atoms at rest. They are calculated with harder PAW data than usual. Velocities are for the γ ray of 59.54 keV. The coupling is eQVzz, for the ground level's tabulated quadrupole moment Q of +3886 mb (Stone, IAEA, INDC(NDS)-0833, 2021).", "The isomer shift is against NpAl₂, from the density at the nucleus by a straight line that is fitted to the measured shifts of 6 sites. So few sites, of which only one is in a metal, make the known error itself unsure. The one of Np(VI) was missed by 16 mm/s when it was left out of the fit. We haven't compared this nucleus's calculated couplings with measured ones.", "Spin–orbit coupling is left out, which can move the gradients at and beside Ce, Np and Te. In our tests it moved some heavy elements' by next to nothing, and Bi's in Bi₂Se₃ by over half.", "The gradients are those of the magnetic state, whose order, uneven filling of the orbitals or slight distortion can give a site a gradient or an asymmetry that the structure's symmetry forbids.", "The remaining notes are on the crystal's structure and ground state.", "r²SCAN leaves the 4f electron of trivalent Ce at the Fermi level, which can make an insulator a metal. A partly filled 4f shell has several states in r²SCAN, and a calculation can end in one that is up to 0.1 eV per atom above the lowest.", "A partly filled 5f shell has several states in r²SCAN, and a calculation can end in one that is up to 0.1 eV per atom above the lowest, with another gap and another ranking of the magnetic orders.", "The ground state's moments on neptunium are the spins alone, without the orbital moments that spin–orbit coupling brings. The real moments on neptunium, and their order, may be quite different, or they may vanish.", "r²SCAN+rVV10 can choose the wrong magnetic order, or give one to a crystal that really has none."], "caution": "The crystal's structure or ground state is in some doubt; see the notes after the results.", "structure": {"cell": {"a": 9.32, "c": 25.205}, "sites": [["Rb", "3a", 0, 0, 0], ["Rb", "9e", 0.5, 0, 0], ["Ce", "9d", 0.5, 0, 0.5], ["Np", "3b", 0, 0, 0.5], ["Te", "6c", 0, 0, 0.2362], ["Te", "18h", 0.1654, 0.8346, 0.569]], "relaxed_in": "r²SCAN+rVV10", "starting_structure": "a calculated one from the Alexandria database"}, "values": {"sites": {"Np": {"isomer_shift_mm_per_s": 25, "quadrupole_coupling_mm_per_s": null}}}, "ground_state": {"method": "r²SCAN+rVV10", "program": "dft", "energy_above_hull_meV_per_atom": 0, "magnetic_order": "ferromagnetic", "kind_of_order_is_decided_in_this_method": false}, "notes_on_the_results": {"notes": ["At Np the calculation gives a quadrupole coupling eQVzz of −4.54 mm/s, from Vzz = −2.32 along c and η = 0, with Vzz in 10²¹ V/m².", "No quadrupole coupling is given as a value, since the f shell may be partly filled, and this calculation can't be relied on for which of its orbitals are filled.", "No hyperfine field is given, since at Np it usually comes mostly from the 5f electrons' orbital moment, which needs spin–orbit coupling.", "The remaining notes are on the crystal's structure and ground state.", "The magnetic order is undecided, since the runs disagree on how the lowest states rank.", "The magnetic order is in doubt, since the runs that ranked the orders may have filled the orbitals differently.", "Beside the open 4f shell of trivalent Ce, the gap in r²SCAN+rVV10 usually opens at the 4f levels, and one of this size was typically a third of HSE06's in our tests."]}, "run_times": {"this_property": ["r²SCAN+rVV10 single point with electric field gradients (16 atoms, 7×7×7 k-mesh, spin-polarised, 800 eV cutoff): 24 min on 16 vCPUs (Intel Xeon)."]}}